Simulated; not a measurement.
{"formula": "Ba5SrO6", "space_group": "C2/m", "property": "point defect", "of": {"defect": "Tm on Sr's site"}, "method": {"name": "HSE06 supercell at one k-point, with the atoms held where r²SCAN left them after a search in PBEsol, and corrected for its size, with the 4f electrons of Tm held in the core, as many as Tm³⁺ has", "program": "VASP 6.6.1, with our DFT code for the band gap and the permittivities, and pydefect 0.10.1 for the correction", "known_error": "This sort of defect wasn't checked systematically, but donors' levels deeper than 0.1 eV were 0.3 eV from measured ones on average, and anion vacancies' 0.5 eV; any level at which the 4f shell of Tm gains or loses an electron is missing, and so is any charge that needs one."}, "notes": ["Charges from +1 to −1 were calculated, in a supercell of 48 atoms whose images lie 10.3 Å apart. There, at one mean-value k-point, away from Γ, VASP relaxed nine defect structures with PBEsol, and then, with r²SCAN, the best at each charge that the defect held. A relaxation stops, often at its first step in the second functional, once it is predicted to gain under 4 meV more in the first or 8 meV in the second, and that gain is counted. One that runs out of steps may have up to 50 meV left. The size correction (after Kumagai and Oba) uses a static permittivity of 47 to 50 by axis.", "Only the nearest neighbours are listed, so longer bonds may be left out.", "The remaining notes are on the crystal's structure and ground state.", "The gap in r²SCAN is typically 20 to 30% too narrow, by our tests."], "caution": "Some of these results are doubtful; see the notes after them.", "structure": {"cell": {"a": 6.717, "b": 11.636, "c": 6.706, "beta": 109.49}, "sites": [["Ba", "2a", 0, 0, 0], ["Ba", "4g", 0, 0.3355, 0], ["Ba", "4h", 0, 0.1672, 0.5], ["Sr", "2d", 0, 0.5, 0.5], ["O", "4i", 0.2611, 0, 0.7452], ["O", "8j", 0.2415, 0.3398, 0.7439]], "relaxed_in": "r²SCAN", "starting_structure": "a calculated one from the Alexandria database"}, "values": {"host_band_gap_eV": 3.48, "stable_charges": [1, 0], "transition_levels": [{"charges": "+1/0", "above_valence_band_eV": 3.48, "below_conduction_band_eV": 0.0, "kind": "shallow donor"}]}, "ground_state": {"method": "r²SCAN", "program": "our DFT code", "energy_above_hull_meV_per_atom": 13, "magnetic_order": "none"}, "notes_on_the_results": {"notes": ["VASP then ran HSE06 on two of the defect's structures and on the perfect cell, with the atoms held. Those are the states that were stable in r²SCAN or might become so, and the hybrid hasn't tested any other charge. The valence-band top is the perfect cell's highest level, moved by r²SCAN's step from its k-point to the true top, and the gap of 3.5 eV is HSE06's by our DFT code.", "As the Fermi level rises through the gap, the defect's charge goes from +1 to 0. (+1/0) is shallow: no deeper state of its electron was found, and a hydrogen-like model with a calculated band mass of 0.48 free-electron masses binds it by under 0.01 eV. No negative state was found to be stable in the gap.", "Counting from the valence-band top, the study from r²SCAN's energies, in the same gap, has (+1/0) shallow, under 0.01 eV from the conduction-band bottom by a hydrogen-like model.", "At a charge of +1, it has 6 O at 2.33 Å, where Sr had 6 O at 2.65 Å.", "In HSE06 some of the charge is in a band at a charge of 0, so that state is left out.", "The 4f electrons of Tm are held in the core, so any band edge, level or trapping that they would bring is left out. At a charge of −1 the extra electrons spread widely from each of the search's usual starting structures that settled in PBEsol, whose conduction band lies too low. So three distorted starting structures were relaxed again at a k-point where that band lies 0.42 eV higher. None gave a settled structure with those electrons localised in the gap. A DX centre isn't ruled out.", "These further numbers aren't settled. A state at a charge of 0 isn't counted, since some of the charge is in a band. If it is counted, then by HSE06's own states, at +1 and 0, (+1/0) lies 0.22 eV inside the conduction band. The energy of so spread an electron depends on the cell. At its one k-point, the perfect crystal's lowest empty level lies 0.42 eV above the conduction-band bottom, and the electron gains up to 0.13 eV by exchange with itself.", "A shallow level's depth isn't the hybrid's own, since the model takes its mass and permittivity from the study in r²SCAN. HSE06 often makes so wide a gap too narrow, by a few tenths of an eV or, in the widest, by over 2 eV, so levels may lie further from one edge or both than is given, and one just inside the true gap may be missed."]}, "run_times": {"this_property": ["Our DFT code, r²SCAN single point (12 atoms, 36 k-points): 8 s on 4 vCPUs (Intel Xeon 6975P-C).", "Our DFT code, HSE06 single point with band energies (12 atoms, 36 k-points, bands at 1 k-point): 40 s on 16 vCPUs (AMD EPYC).", "Our DFT code, r²SCAN single point with band energies (12 atoms, 100 k-points, bands at 4 k-points): 15 s on 4 vCPUs (Intel Xeon Platinum 8124M).", "Our DFT code, r²SCAN DFPT Γ-point phonons, permittivity and Born charges with their ground state (12 atoms, 4×4×4 k-mesh, further k-points of its own for the field's response): 95 s on 4 vCPUs (Intel Xeon 6975P-C).", "pydefect, finite-size charge corrections, 9 runs: 2 to 3 s each on 4 vCPUs (AMD EPYC), summing to 19 s.", "Its runs, timed or not, include those on the perfect crystal, and the semilocal search for the defect's structures."]}}